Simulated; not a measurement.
{"formula": "Ba6ZnGa2", "space_group": "Immm", "property": "Bader charges", "method": {"name": "r²SCAN, with Bader's analysis of the density", "program": "our DFT code", "known_error": "In our tests on over 100 crystals, our DFT code's and VASP's mean charges of an element differed by 0.01 e in the median, and by about 0.3 e at most, in perchlorates, where our DFT code's match a calculation with all the electrons."}, "notes": ["Sites are numbered by element in the order of the structure's list, and are given only where an element's atoms differ by 0.05 e or more.", "A range is over the atoms of one site, which the magnetic order or its distortion makes unlike.", "A Bader charge is not an oxidation state: in a salt it's usually smaller, and in an alloy it also counts how the atoms share the space.", "Our own script averages the atoms' charges, and gives any maximum of the density on a bond between two like atoms of a non-metal or metalloid to those atoms.", "Electrons between the atoms, as in an electride, count as an atom's unless the density has a maximum there.", "The remaining notes are on the crystal's structure and ground state.", "r²SCAN can give a metal moments that are too large, or that the real one lacks, and can choose the wrong order."], "caution": "The crystal's structure or ground state is in some doubt; see the notes after the results.", "structure": {"cell": {"a": 11.654, "b": 11.254, "c": 12.084}, "sites": [["Ba", "8l", 0, 0.319, 0.3333], ["Ba", "8m", 0.1845, 0, 0.2423], ["Ba", "8n", 0.1732, 0.2693, 0], ["Zn", "2a", 0, 0, 0], ["Zn", "2c", 0.5, 0.5, 0], ["Ga", "4e", 0.3397, 0, 0], ["Ga", "4j", 0.5, 0, 0.3968]], "relaxed_in": "r²SCAN", "starting_structure": "a calculated one from the Alexandria database"}, "values": {"mean_charges_e": {"Ba": 0.82, "Zn": -1.65, "Ga": -1.55}, "charges_of_unlike_sites_e": {"Ba1": 0.86, "Ba2": {"from": 0.4, "to": 0.81}, "Ba3": 0.91, "Zn1": {"from": -1.72, "to": -1.63}, "Zn2": -1.61, "Ga1": -1.68, "Ga2": -1.42}, "mean_basin_volumes_Å3": {"Ba": 41.0, "Zn": 58.6, "Ga": 43.8}, "electrons_outside_the_atoms_per_formula_unit": 0.18}, "ground_state": {"method": "r²SCAN", "program": "our DFT code", "energy_above_hull_meV_per_atom": 59, "magnetic_order": "ferrimagnetic", "kind_of_order_is_decided_in_this_method": false}, "notes_on_the_results": {"notes": ["The density has maxima away from the nuclei, whose 0.18 electrons per formula unit belong to no atom.", "The remaining notes are on the crystal's structure and ground state.", "The crystal's relaxation moved far from the starting structure.", "The magnetic order is undecided, since the orders that were compared may have ended in different structures or states.", "Relaxing the crystal in its magnetic order failed or led to another order, so its structure is not its own minimum."]}, "run_times": {"this_property": ["Our DFT code, r²SCAN single point with Bader charges, with its SCF unconverged (72 atoms, 30 k-points, spin-polarised): 53 min on 32 vCPUs (Intel Xeon).", "Our DFT code, r²SCAN single point with Bader charges (72 atoms, 30 k-points, spin-polarised): 3.3 h on 32 vCPUs (AMD EPYC).", "Together these used 134 vCPU-hours."]}}